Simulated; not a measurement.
{"formula": "Ba2Ge", "space_group": "Pnma", "property": "point defect", "of": {"defect": "Y on Ba's site", "site": ["Ba", "4c", 0.1466, 0.25, 0.5846]}, "method": {"name": "HSE06 supercell at one k-point, with the atoms held where r²SCAN left them after a search in PBEsol, and corrected for its size", "program": "VASP 6.6.1, with our DFT code for the band gap and the permittivities, and pydefect 0.10.1 for the correction", "known_error": "Twenty donors' levels were 0.13 eV from measured ones on average, but the eight deeper than 0.1 eV were 0.3 off and the worst 1.2."}, "notes": ["Only the nearest neighbours are listed, so longer bonds may be left out.", "A shallow level's depth isn't the hybrid's own, since the model takes its mass and permittivity from the study in r²SCAN."], "caution": "Some of these results are doubtful; see the notes after them.", "structure": {"cell": {"a": 8.485, "b": 5.443, "c": 10.143}, "sites": [["Ba", "4c", 0.0173, 0.25, 0.1716], ["Ba", "4c", 0.1466, 0.25, 0.5846], ["Ge", "4c", 0.2491, 0.25, 0.9017]], "relaxed_in": "r²SCAN", "starting_structure": "a measured one from the Crystallography Open Database"}, "values": {"host_band_gap_eV": 0.31, "stable_charges": [1, 0], "further_charges_may_be_stable": true, "transition_levels": [{"charges": "+1/0", "above_valence_band_eV": 0.31, "below_conduction_band_eV": 0.0, "kind": "shallow donor"}]}, "ground_state": {"method": "r²SCAN", "program": "our DFT code", "energy_above_hull_meV_per_atom": 0, "magnetic_order": "none"}, "notes_on_the_results": {"notes": ["Charges from +1 to −1 were calculated, in a supercell of 48 atoms whose images lie 13.2 Å apart. There, at one mean-value k-point, away from Γ, VASP relaxed eleven defect structures with PBEsol, and then, with r²SCAN, the best at each charge that the defect held. A relaxation stops, often at its first step in the second functional, once it is predicted to gain under 4 meV more in the first or 8 meV in the second, and that gain is counted. One that runs out of steps may have up to 50 meV left. The size correction (after Kumagai and Oba) uses a static permittivity of 25 to 38 by axis, from our DFT code's perturbation theory with r²SCAN. That functional gives this crystal a direct gap of only 0.19 eV, so the permittivity is a rough one, from a coarse k-mesh that avoids the points of high symmetry. Of two sites it is on the one that is lowest at a charge of +1, by 0.69 eV in PBEsol. Its other charges were started only there, and on another site its levels may differ.", "VASP then ran HSE06 on two of the defect's structures and on the perfect cell, with the atoms held. Those are the states that were stable in r²SCAN or might become so, and the hybrid hasn't tested any other charge. The valence-band top is the perfect cell's highest level, moved by r²SCAN's step from its k-point to the true top, and the gap of 0.3 eV is HSE06's by our DFT code.", "As the Fermi level rises through the gap, the defect's charge goes from +1 to 0. (+1/0) is shallow: no deeper state of its electron was found, and a hydrogen-like model with a calculated band mass of 0.28 free-electron masses binds it by under 0.01 eV. No negative state was found to be stable in the gap.", "Counting from the valence-band top, the study from r²SCAN's energies, in the same gap, has (+1/0) shallow, under 0.01 eV from the conduction-band bottom by a hydrogen-like model.", "At a charge of +1, it has 4 Ge at 3.01 to 3.05 Å and 4 Ba at 3.86 to 4.03 Å, where Ba had 4 Ge at 3.33 to 3.41 Å and 4 Ba at 3.93 to 4.04 Å.", "In HSE06 some of the charge is in a band at a charge of 0, so that state is left out.", "At a charge of −1 the extra electrons spread widely from each of the search's usual starting structures that settled in PBEsol, whose conduction band lies too low. So four distorted starting structures were relaxed again at a k-point where that band lies 0.28 eV higher. None gave a settled structure with those electrons localised in the gap. A DX centre isn't ruled out.", "These further numbers aren't settled. A state at a charge of 0 isn't counted, since some of the charge is in a band. If it is counted, then by HSE06's own states, at +1 and 0, (+1/0) lies 0.33 eV inside the conduction band. The energy of so spread an electron depends on the cell. At its one k-point, the perfect crystal's lowest empty level lies 0.45 eV above the conduction-band bottom, and the electron gains up to 0.07 eV by exchange with itself.", "The remaining notes are on the crystal's structure and ground state.", "In r²SCAN, a gap as narrow as this crystal's is often half the real one, or less."]}, "run_times": {"this_property": ["Our DFT code, r²SCAN single point, 2 runs (12 atoms): 12 s (24 k-points) and 19 s (90 k-points) on 4 vCPUs (AMD EPYC).", "Our DFT code, HSE06 single point with band energies, 2 runs (12 atoms, 32 k-points): 1.9 min (bands at 2 k-points) and 2.0 min (bands at 4 k-points) on 32 vCPUs (AMD EPYC).", "Our DFT code, r²SCAN single point with band energies (12 atoms, 54 k-points, bands at 4 k-points): 17 s on 4 vCPUs (AMD EPYC).", "Our DFT code, r²SCAN DFPT permittivity and Born charges with their ground state (12 atoms, 24 k-points): 3.1 min on 16 vCPUs (AMD EPYC).", "Our DFT code, r²SCAN DFPT Γ-point phonons with their ground state (12 atoms, 24 k-points): 9.8 min on 16 vCPUs (AMD EPYC).", "pydefect, finite-size charge corrections, 11 runs: 2 to 3 s each on 4 vCPUs (AMD EPYC), summing to 26 s.", "Its runs, timed or not, include those on the perfect crystal, and the semilocal search for the defect's structures."]}}